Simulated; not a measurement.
{"formula": "C13H22N2O", "space_group": "P-1", "property": "effective masses", "method": {"name": "r²SCAN+rVV10 without spin–orbit coupling or phonons, as the bare bands' conductivity masses, averaged over each edge's carriers at 300 K", "program": "The DFT code and BoltzTraP2 26.3.1"}, "notes": ["A carrier's mass is the harmonic mean over directions.", "The distance to the next band is the least at one k-point, among the states within 0.1 eV of the edge.", "A density-of-states mass gives the effective density of states at 300 K, and can lie under the conductivity mass where a band isn't parabolic.", "Values are capped at 50 mₑ. A heavier mass is only rough, and the interpolation's noise can make it far too light.", "Coordinates of k are in the reciprocal axes of the conventional cell.", "The remaining notes are on the crystal's structure and ground state.", "In a crystal of molecules, the gap in r²SCAN+rVV10 was typically 35 to 45% narrower than by G₀W₀ in our tests."], "structure": {"cell": {"a": 5.588, "b": 9.941, "c": 10.511, "alpha": 86.77, "beta": 81.09, "gamma": 87.66}, "sites": [["C", "2i", 0.0271, 0.1619, 0.2293], ["C", "2i", 0.0864, 0.7215, 0.9732], ["C", "2i", 0.0894, 0.7121, 0.8285], ["C", "2i", 0.1692, 0.2544, 0.9552], ["C", "2i", 0.2523, 0.3144, 0.5188], ["C", "2i", 0.2857, 0.1401, 0.1599], ["C", "2i", 0.2871, 0.1298, 0.0156], ["C", "2i", 0.2858, 0.4017, 0.6296], ["C", "2i", 0.3667, 0.3199, 0.7439], ["C", "2i", 0.4069, 0.7679, 0.3036], ["C", "2i", 0.4365, 0.4113, 0.8431], ["C", "2i", 0.4793, 0.2278, 0.4764], ["C", "2i", 0.4489, 0.8579, 0.4098], ["H", "2i", -0.0103, 0.6237, 0.8115], ["H", "2i", 0.0267, 0.1715, 0.3326], ["H", "2i", 0.0095, 0.2814, 0.795], ["H", "2i", 0.0792, 0.9265, 0.7805], ["H", "2i", 0.0995, 0.2481, 0.5493], ["H", "2i", 0.1647, 0.6298, 0.0149], ["H", "2i", 0.1186, 0.4594, 0.6628], ["H", "2i", 0.1953, 0.8061, 0.9904], ["H", "2i", 0.1849, 0.0427, -0.0019], ["H", "2i", 0.2063, 0.3789, 0.4375], ["H", "2i", 0.2753, 0.6953, 0.7813], ["H", "2i", 0.2616, 0.6986, 0.3407], ["H", "2i", 0.3724, 0.0497, 0.1991], ["H", "2i", 0.285, 0.9195, 0.4399], ["H", "2i", 0.3498, 0.4129, 0.0422], ["H", "2i", 0.394, 0.2251, 0.1763], ["H", "2i", 0.3495, 0.8273, 0.2222], ["H", "2i", 0.4257, 0.475, 0.5965], ["H", "2i", 0.4066, 0.0726, 0.628], ["H", "2i", 0.4505, 0.1644, 0.3988], ["H", "2i", 0.371, 0.7065, 0.563], ["H", "2i", 0.4708, 0.1149, 0.9645], ["O", "2i", 0.4136, 0.4987, 0.1803], ["N", "2i", 0.1686, 0.2402, 0.8166], ["N", "2i", 0.3168, 0.3729, 0.9585]], "relaxed_in": "r²SCAN+rVV10", "starting_structure": "a measured one from the Crystallography Open Database"}, "values": {"electron_mass_mₑ": 13, "electron_masses_by_direction_mₑ": {"at 15° from [1−10]": 5.9, "at 3° from [101]": 34, "at 28° from [11−1]": 36}, "electron_density_of_states_mass_mₑ": 8.2, "effective_density_of_conduction_states_at_300_K_per_cm3": 5.9e+20, "conduction_bottom_at": "zone-boundary point k = (0, 0.5, 0)", "distance_to_the_next_conduction_band_eV": 0.24, "hole_mass_mₑ": "over 50", "hole_masses_by_direction_mₑ": {"at 24° from [110]": "over 50", "at 5° from [10−1]": "over 50", "at 19° from [1−10]": "over 50"}, "hole_density_of_states_mass_mₑ": 16, "effective_density_of_valence_states_at_300_K_per_cm3": 1.6e+21, "valence_top_at": "zone-boundary point k = (0.5, 0.5, 0.5)", "distance_to_the_next_valence_band_eV": 0.03}, "ground_state": {"method": "r²SCAN+rVV10", "program": "dft", "energy_above_hull_meV_per_atom": 78, "magnetic_order": "none"}, "notes_on_the_results": {"notes": ["Holes, whose edge lies at the zone-boundary point k = (0.5, 0.5, 0.5): 60 mₑ at 24° from [110], 110 at 5° from [10−1] and 120 at 19° from [1−10], with a harmonic mean of 89. Their density-of-states mass, with all bands and valleys, is 16.2 mₑ. At the edge's own wavevector, the next band lies 0.08 eV lower. Among the states within 0.1 eV of the edge, that vertical distance falls to about 0.03 eV.", "The remaining notes are on the crystal's structure and ground state.", "Its volume ends 8% smaller than in the measured structure from which it began. The calculation leaves out thermal and zero-point expansion."], "on_the_method": {"known_error": "We have no test on crystals of molecules or on bands as narrow as its electrons' and holes', whose masses depend strongly on the functional, and whose real carriers often hop as small polarons."}}, "run_times": {"this_property": ["r²SCAN+rVV10 single point with band energies, 4 runs (76 atoms, 16 k-points): from 35 s (bands at 50 k-points) to 2.8 min (bands at 320 k-points) on 16 vCPUs, summing to 5.6 min.", "BoltzTraP2, band interpolation and Boltzmann transport (76 atoms, 6 bands, 227 irreducible k-points): 3 s on 4 vCPUs (AMD EPYC).", "Together these used 90 vCPU-minutes."]}}